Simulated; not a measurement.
{"material": "amorphous SiO₂/largely crystalline HfO₂ with an oxide layer of 75% Sm and 25% Ta", "family": "dipole layers between amorphous silica and largely crystalline hafnia", "design": {"dopant": "Sm", "codopant": "Ta", "share": 25}, "added_cations_1e14_per_cm2": {"Sm": 5.44, "Ta": 1.81}, "method": "Learned potentials made this structure. NEP89 quenched the two films, and PET-MAD relaxed them, and then, with every mass set to 25 u, melted the middle of the stack at 5000 K, held it at 3200 K for 4.5 ps, cooled it to 1400 K in 9 ps and then to 100 K, and relaxed it. r²SCAN in our DFT code at 500 eV (PAW, Γ point, dipole correction) then relaxed it for up to 12 steps, towards 0.12 eV/Å. Atoms tagged 0 stayed where the potentials put them, and those tagged 2 moved as one body. The undoped stacks' and crystalline oxides' values were calculated beforehand in our DFT code, with the same PAW files. A threshold shift is the vacuum step of a blank, which is the same stack with a layer of HfO₂, less this stack's. The learned potential is poor for open 4f shells, so it melted Y in place of Sm, and only the DFT relaxation tells the two apart. There Sm is trivalent, with its 4f electrons held in the core, so their levels are left out of the gap.", "check_against_measurements": "This method missed its check: for six elements, differences between mean shifts were 0.32 V off, where 0.25 was allowed and predicting no change gives 0.44. That supports a large change's direction, and not its size. The other quantities are unchecked. No measured shift was compared for Sm.", "limits": "There is no silicon channel, gate metal or fixed charge, and the layer was put at the interface by hand. The potentials have no explicit long-range electrostatics. PET-MAD's energies favour large dipoles more than r²SCAN's do, so it probably exaggerates differences between layers. The slab's free faces can set its gap. The melt's height is fixed by an assumed volume for each oxide, which the added thickness mostly repeats.", "note": "This is one small glass. Its step scatters from glass to glass by 0.6 to 1.2 V, depending on the layer, so only the mean of many is a prediction. A state's shares are as our DFT code divides it among the atoms, and another division would give other shares.", "caution": "Some of these results are doubtful; see the notes after them.", "zero_of_the_shifts": "The blank only adds HfO₂ to HfO₂, which should shift nothing, yet its vacuum step lies 0.26 ± 0.05 V from that of the stack with no layer, for an unknown cause. So the zero of these shifts is unsure by about that much, and those from the blank were mostly more negative than the measured ones.", "threshold_shift_of_all_cells_V": {"mean": -0.351, "standard_error": 0.07, "cells": 128, "mean_from_the_stack_with_no_layer": -0.087}, "r2SCAN": {"vacuum_step_hafnia_less_silica_eV": -1.201, "slab_gap_eV": 4.196, "highest_filled_state_shares": {"O": 0.95, "Si": 0.0, "Hf": 0.04, "Sm": 0.01, "Ta": 0.0}, "lowest_empty_state_shares": {"O": 0.46, "Si": 0.0, "Hf": 0.53, "Sm": 0.0, "Ta": 0.01}, "threshold_shift_V": 0.194, "largest_force_left_eV_per_angstrom": 0.118, "dopants": {"Sm": {"effective_coordination_number": 4.92, "oxygen_bond_angstrom": 2.289, "share_of_its_oxygens_on_Si": 0.36, "share_of_its_oxygens_on_Hf": 0.64}, "Ta": {"effective_coordination_number": 5.09, "oxygen_bond_angstrom": 1.941, "share_of_its_oxygens_on_Si": 0.09, "share_of_its_oxygens_on_Hf": 0.73}}, "Si_O_Si_bridges": 40, "oxygens_on_one_Si": 15, "O_O_bonds": 0}, "structure_from_the_learned_potentials": {"cell_angstrom": [10.5, 10.5, 29.0], "elements": "O Si O Si O O O O O O Si O Si O O O O Si O Si O O O Si O O Si O O O O Si Si Si O O Si O Si O O O O O O O Si Si Si O Si O Si Si O Si O O O O Si O Si Si O O O O O O Si O O Hf O O Hf Hf Hf Hf O Hf O O Hf O Hf Hf Hf Hf O Hf O O O Hf O O Hf Hf O O O O O O O O O O O Hf Hf O O O O O Hf O Hf Hf O Hf Hf O O O Hf O O O O O O O Hf O O O O O O O O Sm O O Sm Sm O O O Sm O O Sm O O Ta O O O Ta O Sm", "tags": "0111001110100100101001000110011000001110001100011101000001111011111110112112122221121222211112211221122221221212112122212112111222211211111212111111111111111111111111", "positions_angstrom": [[3.092, 1.121, 7.37], [9.81, 8.331, 11.574], [5.307, 6.418, 9.408], [6.98, 7.8, 12.731], [2.183, 6.984, 5.579], [3.866, 6.94, 7.62], [1.666, 2.269, 9.262], [10.084, 7.964, 10.001], [2.536, 9.296, 11.893], [9.058, 6.115, 8.288], [3.106, 9.973, 10.595], [5.565, 9.463, 7.212], [1.804, 0.98, 8.336], [9.878, 3.513, 9.963], [3.583, 2.873, 5.556], [0.832, 9.074, 6.217], [8.643, 1.38, 10.052], [8.568, 6.41, 6.778], [2.1, 10.17, 9.291], [7.041, 9.083, 7.773], [3.903, 4.361, 7.853], [1.855, 8.265, 17.524], [1.005, 6.893, 7.89], [4.42, 4.039, 6.339], [9.868, 6.897, 5.888], [8.417, 7.616, 12.028], [8.007, 1.994, 14.1], [9.535, 0.22, 5.209], [8.294, 2.97, 7.839], [2.685, 2.636, 15.351], [4.407, 9.062, 10.133], [8.001, 0.454, 5.742], [0.483, 0.132, 5.944], [3.167, 1.306, 5.765], [6.786, 10.088, 5.004], [8.024, 4.979, 6.155], [3.111, 4.868, 11.502], [10.038, 4.732, 12.42], [0.168, 4.41, 11.015], [7.524, 7.674, 7.02], [7.779, 2.079, 5.563], [0.487, 0.898, 7.391], [6.831, 8.674, 9.34], [1.795, 3.643, 11.329], [7.997, 10.326, 7.271], [5.934, 3.531, 6.546], [3.774, 6.914, 5.975], [8.43, 2.921, 9.489], [1.851, 2.027, 10.843], [0.355, 8.006, 12.756], [7.532, 3.424, 6.487], [4.516, 4.195, 11.786], [3.947, 5.738, 8.726], [5.308, 9.598, 5.615], [4.627, 8.132, 5.263], [0.841, 7.464, 6.367], [4.285, 0.281, 5.197], [7.116, 3.262, 13.754], [6.446, 9.192, 13.276], [9.494, 9.889, 11.517], [9.432, 0.962, 11.411], [4.343, 5.45, 5.511], [10.396, 6.677, 9.069], [5.566, 7.896, 10.069], [7.29, 3.687, 10.309], [0.54, 5.688, 10.144], [3.181, 1.126, 11.071], [3.029, 5.516, 10.007], [8.659, 1.473, 12.717], [1.712, 0.873, 5.132], [1.219, 9.731, 17.246], [7.29, 0.756, 14.974], [3.647, 3.184, 21.989], [6.556, 8.61, 18.015], [2.364, 7.439, 14.878], [8.848, 8.43, 23.944], [3.294, 7.02, 16.535], [10.144, 3.179, 23.572], [2.233, 8.432, 22.471], [4.896, 3.18, 23.573], [6.368, 10.18, 22.182], [6.488, 1.473, 18.324], [4.765, 1.101, 19.216], [8.897, 6.679, 21.986], [1.597, 6.704, 19.189], [8.847, 1.432, 23.944], [10.144, 6.679, 23.572], [10.146, 10.179, 23.573], [7.482, 1.43, 22.468], [5.835, 9.678, 15.121], [2.621, 8.314, 20.294], [1.518, 2.998, 19.461], [5.605, 2.506, 16.798], [8.896, 10.179, 21.986], [3.599, 8.433, 23.947], [9.458, 3.758, 16.66], [2.416, 0.138, 17.939], [3.598, 4.936, 23.948], [2.232, 4.933, 22.472], [4.715, 7.153, 20.15], [3.826, 5.116, 16.147], [0.789, 4.93, 23.994], [3.598, 1.433, 23.946], [8.848, 4.931, 23.944], [1.119, 6.682, 22.183], [1.676, 5.791, 17.4], [8.898, 3.18, 21.985], [6.041, 8.429, 23.992], [7.81, 10.26, 18.12], [6.37, 3.179, 22.183], [5.953, 7.292, 11.568], [4.896, 10.179, 23.573], [8.98, 0.332, 16.417], [5.617, 10.334, 17.076], [6.04, 1.43, 23.994], [6.248, 6.562, 19.023], [1.119, 3.18, 22.184], [1.119, 10.182, 22.184], [7.483, 4.93, 22.468], [7.638, 1.387, 20.267], [2.231, 1.431, 22.472], [8.503, 6.638, 19.598], [10.323, 7.409, 19.555], [7.482, 8.43, 22.469], [3.449, 10.324, 19.792], [1.76, 4.899, 20.217], [7.731, 8.92, 15.869], [3.647, 10.181, 21.988], [4.895, 6.679, 23.572], [6.368, 6.679, 22.181], [3.648, 6.683, 21.988], [9.303, 4.674, 18.494], [8.156, 7.296, 17.651], [0.79, 8.43, 23.996], [7.816, 4.994, 20.51], [2.289, 1.371, 20.377], [8.544, 3.247, 19.811], [3.715, 6.452, 18.678], [10.25, 2.096, 19.838], [0.79, 1.429, 23.996], [0.69, 3.059, 17.541], [6.04, 4.929, 23.994], [5.068, 8.952, 19.457], [3.916, 10.181, 14.919], [5.324, 7.803, 16.416], [3.816, 1.308, 16.614], [9.669, 6.891, 15.205], [9.261, 2.142, 15.195], [0.719, 6.037, 13.785], [6.57, 4.527, 12.105], [8.582, 2.03, 17.564], [0.484, 4.45, 15.449], [6.995, 6.692, 13.96], [1.993, 9.31, 13.897], [0.685, 10.128, 15.729], [3.061, 3.193, 18.03], [9.231, 10.367, 19.85], [10.307, 10.08, 17.96], [2.477, 5.734, 12.637], [2.144, 3.993, 16.464], [0.51, 1.439, 11.528], [7.733, 8.454, 20.194], [7.695, 5.038, 16.252], [7.992, 6.893, 15.711], [6.701, 3.398, 18.902], [5.699, 4.568, 17.416]]}, "structure_after_r2SCAN": {"cell_angstrom": [10.5, 10.5, 29.0], "elements": "O Si O Si O O O O O O Si O Si O O O O Si O Si O O O Si O O Si O O O O Si Si Si O O Si O Si O O O O O O O Si Si Si O Si O Si Si O Si O O O O Si O Si Si O O O O O O Si O O Hf O O Hf Hf Hf Hf O Hf O O Hf O Hf Hf Hf Hf O Hf O O O Hf O O Hf Hf O O O O O O O O O O O Hf Hf O O O O O Hf O Hf Hf O Hf Hf O O O Hf O O O O O O O Hf O O O O O O O O Sm O O Sm Sm O O O Sm O O Sm O O Ta O O O Ta O Sm", "tags": "0111001110100100101001000110011000001110001100011101000001111011111110112112122221121222211112211221122221221212112122212112111222211211111212111111111111111111111111", "positions_angstrom": [[3.092, 1.121, 7.37], [9.589, 8.443, 11.444], [5.287, 6.42, 9.448], [6.809, 8.016, 12.692], [2.183, 6.984, 5.579], [3.866, 6.94, 7.62], [1.653, 2.261, 9.271], [9.949, 8.062, 9.893], [2.473, 9.143, 11.762], [9.058, 6.115, 8.288], [3.04, 9.954, 10.557], [5.565, 9.463, 7.212], [1.804, 0.98, 8.336], [9.883, 3.576, 9.88], [3.583, 2.873, 5.556], [0.832, 9.074, 6.217], [8.513, 1.523, 10.068], [8.568, 6.41, 6.778], [2.057, 10.161, 9.255], [7.041, 9.083, 7.773], [3.903, 4.361, 7.853], [1.476, 8.564, 17.443], [1.005, 6.893, 7.89], [4.42, 4.039, 6.339], [9.868, 6.897, 5.888], [8.202, 7.714, 11.912], [7.795, 2.222, 14.023], [9.535, 0.22, 5.209], [8.294, 2.97, 7.839], [2.265, 3.027, 15.275], [4.382, 9.144, 10.036], [8.001, 0.454, 5.742], [0.483, 0.132, 5.944], [3.167, 1.306, 5.765], [6.786, 10.088, 5.004], [8.024, 4.979, 6.155], [2.986, 4.918, 11.467], [9.868, 4.752, 12.363], [0.083, 4.466, 10.996], [7.524, 7.674, 7.02], [7.779, 2.079, 5.563], [0.487, 0.898, 7.391], [6.807, 8.671, 9.336], [1.681, 3.676, 11.308], [7.997, 10.326, 7.271], [5.934, 3.531, 6.546], [3.774, 6.914, 5.975], [8.398, 3.039, 9.462], [1.744, 2.045, 10.861], [0.129, 8.167, 12.625], [7.532, 3.424, 6.487], [4.374, 4.21, 11.724], [3.947, 5.738, 8.726], [5.308, 9.598, 5.615], [4.627, 8.132, 5.263], [0.841, 7.464, 6.367], [4.285, 0.281, 5.197], [6.999, 3.527, 13.633], [6.295, 9.438, 13.164], [9.235, 9.993, 11.425], [9.276, 1.069, 11.412], [4.343, 5.45, 5.511], [10.367, 6.733, 9.058], [5.496, 7.952, 10.036], [7.269, 3.896, 10.181], [0.463, 5.806, 10.215], [3.029, 1.088, 11.146], [2.951, 5.546, 9.953], [8.544, 1.59, 12.735], [1.712, 0.873, 5.132], [0.845, 10.026, 17.144], [6.942, 1.049, 14.85], [3.151, 3.535, 21.954], [6.107, 8.92, 17.981], [2.078, 7.738, 14.793], [8.352, 8.781, 23.909], [2.921, 7.337, 16.487], [9.648, 3.53, 23.537], [1.737, 8.783, 22.436], [4.4, 3.531, 23.538], [5.872, 10.531, 22.146], [6.078, 1.793, 18.266], [4.316, 1.376, 19.064], [8.401, 7.03, 21.951], [1.14, 7.04, 19.11], [8.351, 1.783, 23.908], [9.648, 7.03, 23.536], [9.65, 10.53, 23.538], [6.985, 1.781, 22.433], [5.552, 9.969, 14.98], [2.131, 8.668, 20.247], [1.086, 3.341, 19.448], [5.248, 2.824, 16.713], [8.4, 10.529, 21.951], [3.102, 8.784, 23.912], [9.054, 4.02, 16.652], [1.971, 0.434, 17.935], [3.102, 5.287, 23.913], [1.736, 5.284, 22.437], [4.262, 7.473, 20.117], [3.388, 5.432, 16.107], [0.292, 5.281, 23.959], [3.102, 1.784, 23.911], [8.352, 5.282, 23.909], [0.623, 7.033, 22.148], [1.241, 6.118, 17.331], [8.402, 3.531, 21.95], [5.545, 8.78, 23.957], [7.383, 10.547, 18.093], [5.874, 3.53, 22.148], [5.766, 7.42, 11.583], [4.4, 10.53, 23.538], [8.551, 0.598, 16.384], [5.276, 10.609, 16.93], [5.544, 1.78, 23.959], [5.809, 6.898, 19.016], [0.623, 3.531, 22.149], [0.623, 10.533, 22.149], [6.986, 5.281, 22.433], [7.187, 1.72, 20.232], [1.735, 1.782, 22.437], [8.061, 6.977, 19.603], [9.878, 7.78, 19.506], [6.985, 8.781, 22.434], [2.995, 10.653, 19.751], [1.301, 5.259, 20.18], [7.449, 9.239, 15.802], [3.151, 10.532, 21.953], [4.399, 7.03, 23.537], [5.872, 7.03, 22.146], [3.152, 7.034, 21.953], [8.887, 4.982, 18.49], [7.729, 7.616, 17.644], [0.294, 8.781, 23.961], [7.336, 5.334, 20.479], [1.846, 1.704, 20.344], [8.09, 3.586, 19.798], [3.268, 6.799, 18.64], [9.815, 2.448, 19.833], [0.294, 1.78, 23.961], [0.273, 3.355, 17.55], [5.544, 5.28, 23.959], [4.599, 9.26, 19.392], [3.679, 10.511, 14.705], [4.941, 8.08, 16.37], [3.42, 1.584, 16.502], [9.498, 7.294, 15.243], [8.959, 2.35, 15.201], [0.511, 6.215, 13.727], [6.445, 4.823, 11.943], [8.148, 2.308, 17.537], [0.047, 4.712, 15.464], [6.832, 6.998, 13.977], [1.728, 9.623, 13.732], [0.494, 10.469, 15.622], [2.636, 3.507, 18.023], [8.891, 10.689, 19.806], [9.886, 10.305, 17.789], [2.345, 5.807, 12.58], [1.728, 4.301, 16.478], [0.39, 1.454, 11.536], [7.262, 8.773, 20.182], [7.454, 5.367, 16.176], [7.809, 7.241, 15.707], [6.264, 3.709, 18.873], [5.36, 4.968, 17.319]]}, "notes_on_the_results": {"known_limit": "Where our DFT code holds a lanthanide's 4f shell in the core, it uses pslibrary's PAW files with an added f projector. That projector was set by agreement with VASP, so a repeat in VASP isn't wholly independent. "}, "run_times": ["melt and quench of 2 cells with the learned potential PET-MAD, 64 runs (166 atoms): 3,091 to 5,809 s each on 4 vCPUs (AMD EPYC, Intel Xeon).", "r²SCAN relaxation in our DFT code, 128 runs (166 atoms): 147 to 1,119 s each on 16 vCPUs (AMD EPYC, Intel Xeon).", "HSE06 single point in our DFT code, 4 runs (166 atoms): 480 to 665 s each on 16 vCPUs (AMD EPYC)."]}